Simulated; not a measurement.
{"formula": "CuMnSe4", "space_group": "P2_1/c", "property": "band gap", "method": {"name": "HSE06, without phonons or spin–orbit coupling", "program": "dft", "known_error": "In our tests HSE06 left no gap in two magnets that are measured to have one of about 1 eV or more."}, "notes": ["The calculation keeps the crystal's symmetry, so it could miss a gap that needs orbitals or charges to order, or atoms to pair.", "The remaining notes are on the crystal's structure and ground state.", "Without a U, r²SCAN can turn an insulating sulfide or selenide with moments into a metal, as r²SCAN did GaV₄S₈ in our tests, though most such metals had no gap in HSE06 either.", "r²SCAN can give a metal moments that are too large, or that the real one lacks, and can choose the wrong order."], "values": {"band_gap_eV": 0.0}, "structure": {"cell": {"a": 6.244, "b": 6.253, "c": 6.265, "beta": 90.35}, "sites": [["Cu", "2a", 0, 0, 0], ["Mn", "2d", 0.5, 0, 0.5], ["Se", "4e", 0.1034, 0.1119, 0.3891], ["Se", "4e", 0.3838, 0.606, 0.3943]], "relaxed_in": "r²SCAN", "starting_structure": "a calculated one from the Materials Project"}, "ground_state": {"method": "r²SCAN", "program": "dft", "energy_above_hull_meV_per_atom": 38, "band_gap_eV": 0.0, "magnetic_order": "ferromagnetic"}, "notes_on_the_results": {"notes": ["Neither spin has a gap at the Fermi level in HSE06."]}, "run_times": {"this_property": ["HSE06 single point with band energies, 2 runs (12 atoms, 54 k-points, bands at 10 k-points, spin-polarised): 69 to 74 s each on 16 vCPUs (AMD EPYC).", "PBEsol+U single point, 2 runs (12 atoms, 12 k-points, spin-polarised): 6 to 11 s each on 4 vCPUs.", "PBEsol+U search for the lowest filling of the orbitals (12 atoms, 12 k-points, spin-polarised, light settings): 12 s on 4 vCPUs (Intel Xeon).", "Together these used 40 vCPU-minutes."]}}